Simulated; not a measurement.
{"formula": "Li4MnCr3O8", "space_group": "C2/m", "property": "orbital make-up of the electronic states", "method": {"name": "r²SCAN+U (U = 1.7 eV on Mn and 1 eV on Cr), with Löwdin's projections of the states", "program": "our DFT code", "known_error": "In our tests on eleven compounds of Cr to Ni, VASP's U, which acts on other orbitals than our DFT code's, gave the d states 1 to 9 points more of the valence edge, in one made the lowest empty state another band's, and moved the d states' centre up by up to 0.4 eV and the anion's p down by up to 0.6 in the five where those were compared, while another choice of orbitals often changes a share by 10 to 60% of itself."}, "notes": ["Our DFT code projects the states on free atoms' orbitals, made orthogonal by Löwdin's method, and our own script averages over energy, so counts and shares are approximate.", "A shell's centre is the mean energy of the middle 80% of its filled states, over all its element's atoms, and its marks are the means around their 10% and 90% points. Its count includes its share of the bonds, so a formally empty shell has one too.", "What a shell has below the lowest energy that is counted, as in the 2s bands of N, O and F, is left out, so its count can be short.", "Energies are from the valence-band top, and states are counted down to −12 eV. A shell may have gaps between its marks, so its centre is a mean and needn't be a level. Weight in a distant band can pull a mark far out, and the centre too.", "The U lowers the filled states of the shell that it acts on and raises the empty ones, so these figures depend on its size.", "The shares of the highest filled and the lowest empty state are means over any states that are degenerate with them. Those within 0.3 eV can differ, since a flatter band nearby can outweigh that state.", "The rest of the states lies in shells that aren't named, such as most elements' outer s, or in no orbital, as between the atoms. Most metals' empty p shells aren't projected on, so their neighbours' counts and shares take in part of that weight.", "The remaining notes are on the crystal's structure and ground state.", "In our tests on oxides, the gap in r²SCAN with a U missed measured ones by 0.5 eV on average, and was about as often too wide as too narrow.", "r²SCAN+U can choose the wrong magnetic order, or give one to a crystal that really has none."], "caution": "The crystal's structure or ground state is in some doubt; see the notes after the results.", "values": {"filled_shells": {"Mn 3d": {"electrons_per_atom": 5.0, "centre_eV": -4.06, "lower_mark_eV": -6.3, "upper_mark_eV": -1.2}, "Cr 3d": {"electrons_per_atom": 4.1, "centre_eV": -2.71, "lower_mark_eV": -5.8, "upper_mark_eV": -0.7}, "O 2p": {"electrons_per_atom": 5.1, "centre_eV": -3.95, "lower_mark_eV": -5.9, "upper_mark_eV": -1.7}}, "shares_within_0.3_eV_of_the_valence_band_top_percent": {"O 2p": 52, "Mn 3d": 36, "Cr 3d": 8, "the rest": 4}, "shares_within_0.3_eV_of_the_conduction_band_bottom_percent": {"Mn 3d": 53, "O 2p": 38, "Cr 3d": 3, "the rest": 6}, "shares_of_the_highest_filled_state_percent": {"O 2p": 55, "Mn 3d": 37, "Cr 3d": 4, "the rest": 3}, "shares_of_the_lowest_empty_state_percent": {"Mn 3d": 55, "O 2p": 35, "Cr 3d": 3, "the rest": 7}}, "structure": {"cell": {"a": 10.27, "b": 5.751, "c": 5.821, "beta": 124.77}, "sites": [["Li", "2a", 0, 0, 0], ["Li", "2b", 0, 0.5, 0], ["Li", "4f", 0.25, 0.25, 0.5], ["Mn", "2c", 0, 0, 0.5], ["Cr", "2d", 0, 0.5, 0.5], ["Cr", "4e", 0.25, 0.25, 0], ["O", "4i", 0.2584, 0, 0.7736], ["O", "4i", 0.2622, 0, 0.2505], ["O", "8j", 0.0117, 0.2437, 0.7431]], "relaxed_in": "r²SCAN+U (U = 1.7 eV on Mn and 1 eV on Cr)", "starting_structure": "a calculated one from the Materials Project"}, "ground_state": {"method": "r²SCAN+U", "program": "our DFT code", "energy_above_hull_meV_per_atom": 16, "magnetic_order": "antiferromagnetic"}, "notes_on_the_results": {"notes": ["The remaining notes are on the crystal's structure and ground state.", "In its magnetic order, a distortion shifts atoms by up to 0.02 Å, which is averaged out in the structure that is given.", "The electrons with a U may settle in several states, and this is the lowest that a search found in this cell."]}, "run_times": {"this_property": ["Our DFT code, r²SCAN+U single point with density of states (32 atoms, 6×6×6 k-mesh, 12×12×12 k-mesh for the density of states, spin-polarised): 14 min on 16 vCPUs (Intel Xeon)."]}}